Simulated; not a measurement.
{"material": "amorphous La₄₁Ti₃₂Hf₂₇ oxide", "nominal_atomic_percent": {"Hf": 9.66, "La": 14.67, "O": 64.22, "Ti": 11.45}, "how_its_cells_were_made": "The learned potential PET-MAD-S 1.6 cooled 6 melts of about 100 atoms (starting temperature 4000 to 4400 K) at 89 to 98 K/ps, with its pressure corrected to DFT's, to 45% of their starting temperature, and then to 300 K in a few ps. VASP, in r²SCAN+rVV10 without spin, then relaxed each glass's atoms and volume at 0 K. Springs kept the hot anions from pairing. So fast a quench leaves more disorder than a real glass has, and the composition may really crystallise or unmix.", "cell": "Number 1 of 6. One cell's values scatter about the glass's.", "atoms_in_the_cell": {"Hf": 10, "La": 14, "O": 63, "Ti": 11}, "structure": {"method": "A learned potential's quench, last relaxed in r²SCAN+rVV10 by our DFT code.", "cubic_cell_side_angstrom": 11.114, "positions_angstrom": {"Hf": [[10.21, 2.13, 2.54], [9.19, 9.15, 6.71], [5.24, 2.23, 4.48], [7.38, 2.83, 1.76], [7.77, 4.29, 7.35], [9.31, 7.54, 3.95], [9.76, 3.4, 10.43], [6.16, 3.64, 10.09], [9.64, 5.82, 1.37], [5.69, 9.22, 9.0]], "La": [[2.05, 3.55, 10.48], [5.66, 7.47, 5.63], [0.23, 5.88, 8.04], [4.06, 6.16, 8.58], [2.37, 1.85, 2.69], [8.27, 9.92, 1.21], [8.17, 7.05, 9.56], [0.46, 1.83, 7.27], [3.35, 10.26, 5.96], [4.96, 11.09, 0.87], [0.74, 9.04, 1.7], [4.87, 5.4, 1.68], [1.56, 7.43, 5.08], [7.91, 0.72, 8.56]], "O": [[10.09, 1.3, 4.58], [3.8, 8.35, 4.44], [10.25, 7.53, 5.66], [1.95, 10.91, 7.74], [0.54, 3.48, 3.0], [10.22, 11.0, 8.6], [5.96, 2.16, 8.58], [3.51, 3.24, 4.48], [6.89, 4.58, 0.6], [4.21, 10.48, 9.65], [0.99, 1.4, 9.56], [8.58, 3.19, 3.77], [3.11, 1.98, 8.72], [2.52, 6.95, 2.27], [10.93, 10.14, 6.23], [1.31, 9.95, 9.99], [2.79, 4.12, 1.73], [5.75, 7.54, 9.87], [1.57, 8.18, 7.43], [1.66, 0.83, 5.11], [6.02, 3.53, 3.04], [5.19, 7.68, 1.79], [10.17, 8.32, 8.34], [4.54, 1.22, 6.17], [0.41, 0.48, 2.68], [1.34, 3.98, 6.64], [6.17, 2.06, 0.36], [0.43, 5.17, 0.89], [9.75, 9.29, 3.15], [2.97, 1.12, 0.24], [8.1, 3.35, 9.26], [4.56, 8.49, 7.5], [3.1, 9.73, 1.7], [9.5, 5.43, 10.48], [6.38, 5.14, 8.55], [11.1, 3.66, 9.03], [4.17, 4.01, 7.09], [10.41, 10.27, 0.46], [9.11, 1.36, 10.36], [5.68, 5.81, 3.97], [4.38, 4.45, 10.42], [7.49, 9.05, 7.97], [7.54, 5.74, 5.78], [6.98, 1.1, 4.33], [8.93, 7.59, 0.74], [6.78, 3.31, 5.65], [6.84, 10.34, 10.37], [8.99, 2.55, 6.89], [8.31, 11.03, 6.13], [8.5, 1.17, 1.94], [1.79, 5.33, 4.32], [4.51, 1.06, 3.06], [1.38, 9.48, 4.0], [9.07, 5.65, 7.84], [2.04, 5.62, 9.36], [11.08, 2.14, 0.56], [9.21, 3.71, 1.36], [6.63, 10.0, 2.84], [10.9, 6.78, 2.83], [3.3, 6.2, 6.24], [5.63, 9.94, 5.47], [7.89, 8.57, 5.1], [8.35, 5.9, 3.1]], "Ti": [[3.75, 8.28, 2.58], [0.32, 10.92, 4.5], [2.57, 0.27, 9.69], [4.44, 2.33, 7.61], [1.4, 5.09, 2.46], [0.68, 9.53, 8.22], [10.73, 0.48, 10.39], [7.19, 4.83, 4.26], [2.79, 4.49, 5.7], [7.06, 10.32, 4.57], [8.45, 1.9, 5.21]]}}, "density": {"method": "The volume that VASP's r²SCAN+rVV10 gave after the learned potential's quench.", "known_error": "It was 4% from the measured density (root mean square) in 45 oxide glasses and dense films.", "g_per_cm3": 6.37}, "thermal_conductivity": {"method": "Calculated by the harmonic theory of Allen and Feldman, in r²SCAN+rVV10 without spin, by our plane-wave PAW DFT code. That relaxed the cell's atoms again at its volume, to 0.003 eV/Å, and found its force constants by perturbation theory, at 500 eV and Γ. They were interpolated to 4×4×4 wavevectors, with the long-ranged forces of the Born charges. A mode's diffusivity sums its couplings to the others by the heat flux, and we gave that sum's delta function a Gaussian's standard deviation of 1 meV, which is four spacings of the lower half of the modes. The modes have Bose–Einstein statistics, and the structure is frozen at every temperature. Anharmonicity, the long free paths of sound waves, any electrons' heat and a film's interfaces are left out.", "known_error": "It usually reads low, and it failed its check on films. For about 55 bulk oxide glasses at room temperature, it gave a median 0.8 of the measured value, and 0.65 to 1.1 for eight in ten. About a quarter of those were measured as diffusivities, which we multiplied by our own heat capacities. For 19 oxide and nitride films the median was 0.8 too, but that range was 0.5 to 1.6, and it predicted the changes between one laboratory's films no better than assuming none. In–Zn and In–Ga–Zn oxides read 0.45 to 0.75, and no oxide of Hf or Zr could be checked. Other temperatures are nearly unchecked, and the cold values can be much lower still, as Si₃N₄'s was at 100 K.", "at_300_k_w_per_m_k": 0.8, "along_x_y_and_z_at_300_k_w_per_m_k": [0.878, 0.778, 0.745], "by_temperature_w_per_m_k": {"100 K": 0.416, "150 K": 0.563, "200 K": 0.67, "250 K": 0.746, "300 K": 0.8, "400 K": 0.867, "500 K": 0.905, "600 K": 0.927}}, "dielectric_response": {"method": "Perturbation theory in r²SCAN+rVV10 by our DFT code, on a shifted 2×2×2 mesh, with the ions' part from the harmonic modes at Γ. One soft mode can dominate that part in a cell.", "known_error": "These weren't themselves checked against measurements. In 356 oxide cells both constants were a median 2% above those of a method in VASP, whose static constant erred by about 25% against measured oxides. That one was 1.6 to 1.8 times too high for five of nine films with much La or Zr, and only 0.4 to 0.6 of the four highest measured constants, those of Nb₂O₅, SrTa₂O₆, LaLuO₃ and a bismuth borate.", "electronic_dielectric_constant": 4.41, "static_dielectric_constant": 22.3, "mean_born_charges_e": {"Hf": 4.84, "La": 4.29, "O": -2.51, "Ti": 4.52}}, "run_times": ["r²SCAN+rVV10 relaxation, perturbation theory with a field and Allen–Feldman sums in our DFT code (98 atoms): 677 s on 16 vCPUs (AMD EPYC)."]}